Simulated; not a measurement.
{"formula": "Sr2PuBr6", "space_group": "C2/m", "property": "refractive index and optical absorption", "method": {"name": "r²SCAN+rVV10 by independent particles, moved to HSE06's gap, without excitons, local fields, phonons or spin–orbit coupling", "program": "dft", "known_error": "In our test on PbTe, whose gap spin–orbit coupling nearly closes, this method falsely made it a solar cell of 28% efficiency."}, "notes": ["Spin–orbit coupling, which is left out, splits a partly filled f shell, and may change the gap and this spectrum markedly.", "The onsets share the error of HSE06's gap. We have no test on such magnets, and in our tests on four magnetic dioxides of actinides HSE06 missed the measured gap by 0.3 eV on average.", "Coordinates of k are in the reciprocal axes of the conventional cell.", "The remaining notes are on the crystal's structure and ground state.", "A partly filled 5f shell has several states in r²SCAN, and a calculation can end in one that is up to 0.1 eV per atom above the lowest, with another gap and another ranking of the magnetic orders. In our tests, r²SCAN put plutonium's dihalides, Pu₂Cl₅ and Pu₂Br₅ 50 to 150 meV per atom below mixtures of the metal and the trihalide. That is doubtful, since a study of the phase diagram of Pu and PuCl₃ found no lower chloride (Los Alamos report LADC-5728).", "r²SCAN puts the filled 5f levels of plutonium too high and the empty ones too low, so the real gap may be much wider than r²SCAN's, as it was by 1.5 to 2 eV in our tests of three dioxides.", "With spin–orbit coupling a gap in r²SCAN+rVV10 is usually too narrow, so it needn't be nearer the real one than the gap without.", "r²SCAN+rVV10 can choose the wrong magnetic order, or give one to a crystal that really has none."], "caution": "Some of these results are doubtful; see the notes after them.", "values": {"refractive_index_at_long_wavelengths": 1.94, "electronic_permittivity": 3.81, "refractive_index_at_589_nm": 1.83, "refractive_index_at_589_nm_by_polarisation": {"along b": 1.77, "at 20° from a": 1.77, "at 26° from c": 1.95}, "birefringence_at_long_wavelengths": 0.391, "birefringence_at_589_nm": 0.18, "abbe_number": null, "onset_of_direct_absorption_at_1_per_μm_eV": 1.46, "onset_above_band_gap_eV": 0.04, "onset_of_direct_absorption_at_10_per_μm_eV": 2.05, "direct_absorption_at_589_nm_per_μm": 10, "efficiency_of_an_ideal_solar_cell_0.5_μm_thick_by_direct_absorption_percent": 31.4}, "structure": {"cell": {"a": 14.6, "b": 4.479, "c": 9.929, "beta": 95.83}, "sites": [["Sr", "4i", 0.3325, 0, 0.6697], ["Pu", "2a", 0, 0, 0], ["Br", "4i", 0.0256, 0, 0.305], ["Br", "4i", 0.309, 0, 0.3606], ["Br", "4i", 0.3606, 0, 0.9782]], "relaxed_in": "r²SCAN+rVV10", "starting_structure": "a calculated one from the Alexandria database"}, "ground_state": {"method": "r²SCAN+rVV10", "program": "dft", "energy_above_hull_meV_per_atom": 69, "magnetic_order": "ferromagnetic", "kind_of_order_is_decided_in_this_method": false}, "notes_on_the_results": {"notes": ["Spin–orbit coupling takes much of r²SCAN+rVV10's gap, so this spectrum, which lacks it, may be far from the real one.", "Every transition is moved up by 1.22 eV, which makes the least direct gap 1.46 eV, as in HSE06. The band gap in HSE06 is 1.42 eV, and without phonons nothing is absorbed between the two.", "The transition across r²SCAN+rVV10's least direct gap, at the zone-boundary point k = (1, 0, 0), is weak: its Kane energy 2|p|²/m is 0.20 eV, as a mean over polarisations. No transition at that point up to 3.0 eV higher has a mean Kane energy of 1 eV.", "Some polarisation reaches 1 per μm at 1.46 eV, and at 1.77 eV all of them do, a spread of 0.31 eV. The first polarisation lies along b and the last at 13° from c, 90° apart.", "Up to 8 eV, the mean ε₂, smoothed by 0.1 eV, has peaks of 2.4 at 1.6 eV and 1.6 at 2.1 eV.", "Light of 589 nm lies above the direct gap, so the index there is the real part of a complex one, which we haven't tested and which can change fast with the wavelength. The mean index doesn't rise from 656 nm to 486, where it is 1.93 and 1.72, so it has no Abbe number.", "The mean indices, the absorption, its onsets and the efficiency are from n and k averaged over the three principal polarisations, whose permittivities are the eigenvalues of the complex tensor. The electronic permittivity is the mean of those eigenvalues in the static limit, and so needn't be the mean index squared. At 589 nm the three polarisations have indices of 1.77, 1.77 and 1.95, and coefficients 4πk/λ of 3.3, 24 and 3.2 per μm. The onsets that are given for single polarisations are for linear ones, which needn't be these. Where the polarisations differ much, a real film or powder can be far from their mean, depending on its grains' size and orientation.", "Sunlight (AM1.5G) offers 31.9 mA/cm² above the band gap of 1.42 eV, of which a film 500 nm thick on a mirror, with no reflection at its front, absorbs 30.3. With only the radiative loss of a perfect absorber with that gap, a film's efficiency would be 31.4%. That is as uncertain as the absorption near the edge.", "The shift exceeds the gap that it corrects, so the strength of the absorption near the edge is uncertain. Where that absorption is strong, the index is uncertain too, even at long wavelengths. In a magnet one shift for all transitions is crude, and those within an ion's own shell, which colour many such crystals, are missing. Local fields would lower the index and the absorption most for light polarised perpendicular to its layers. In our tests on four layered semiconductors, that index less the one within the layers was 0.2 to 0.6 too high, so a large birefringence may be half the real one, and a small one many times too small or of the wrong sign. With Pu, spin–orbit coupling could lower the edge by anything from almost nothing to about 1.2 eV, and no value from this spectrum is corrected for that. If p, d or f levels of Pu form a band edge, spin–orbit coupling mixes them, which can brighten a weak or forbidden transition, though not one that parity forbids, and can shrink the spread between polarisations. r²SCAN+rVV10 misplaces the f levels of Pu, so the transitions from or to them are unreliable.", "The remaining notes are on the crystal's structure and ground state.", "The ground state's moments on plutonium are the spins alone, without the orbital moments that spin–orbit coupling brings. The real moments on plutonium, and their order, may be quite different, or they may vanish.", "The magnetic order is undecided, since the lowest states are too close to rank with confidence."]}, "run_times": {"this_property": ["HSE06 single point with band energies, 2 runs (9 atoms, 30 k-points, bands at 5 k-points, spin-polarised): 4.2 to 5.2 min each on 16 vCPUs (Intel Xeon).", "PBEsol+U single point, 2 runs (9 atoms, 12 k-points, spin-polarised): 9 to 15 s each on 4 vCPUs (Intel Xeon).", "PBEsol+U search for the lowest filling of the orbitals (9 atoms, 12 k-points, spin-polarised, light settings): 23 s on 4 vCPUs (Intel Xeon).", "r²SCAN+rVV10 single point with independent-particle optics, 2 runs (9 atoms, 150 k-points, spin-polarised): 60 s (1 k-point for the optics, 35 empty bands) and 3.9 min (78 empty bands, k·p interpolation between the k-points) on 16 vCPUs (AMD EPYC).", "Together these used 3.9 vCPU-hours."]}}